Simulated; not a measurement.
{"formula": "Na2CuMnI6", "space_group": "R3", "property": "orbital make-up of the electronic states", "method": {"name": "r²SCAN+U+rVV10 (U = 1.7 eV on Mn), with Löwdin's projections of the states", "program": "our DFT code", "known_error": "In our tests on eleven compounds of Cr to Ni, VASP's U, which acts on other orbitals than our DFT code's, gave the d states 1 to 9 points more of the valence edge, in one made the lowest empty state another band's, and moved the d states' centre up by up to 0.4 eV and the anion's p down by up to 0.6 in the five where those were compared, while another choice of orbitals often changes a share by 10 to 60% of itself."}, "notes": ["Our DFT code projects the states on free atoms' orbitals, made orthogonal by Löwdin's method, and our own script averages over energy, so counts and shares are approximate.", "A shell's centre is the mean energy of the middle 80% of its filled states, over all its element's atoms, and its marks are the means around their 10% and 90% points. Its count includes its share of the bonds, so a formally empty shell has one too.", "Energies are from the Fermi level, and states are counted down to −12 eV, or −17 for I 5p. A shell may have gaps between its marks, so its centre is a mean and needn't be a level. Weight in a distant band can pull a mark far out, and the centre too.", "The U lowers the filled states of the shell that it acts on and raises the empty ones, so these figures depend on its size.", "Densities of states are of both spins, and are converged to about 5%, except beside narrow peaks and in dips. Those at the Fermi level are averaged over about 0.1 eV, so beside a steep edge they take in its tail.", "The rest of the states lies in shells that aren't named, such as most elements' outer s, or in no orbital, as between the atoms. Most metals' empty p shells aren't projected on, so their neighbours' counts and shares take in part of that weight.", "These states are calculated without spin–orbit coupling, which would split I 5p.", "The remaining notes are on the crystal's structure and ground state.", "r²SCAN binds monovalent Cu in halides too weakly against divalent Cu and the metal, by 0.3 to 0.5 eV for each Cu atom in our tests against measurement. So it makes the real CuCl, CuBr and CuI unstable, and halides with less Cu too stable.", "r²SCAN+U+rVV10 can choose the wrong magnetic order, or give one to a crystal that really has none."], "caution": "The crystal's structure or ground state is in some doubt; see the notes after the results.", "values": {"filled_shells": {"Cu 3d": {"electrons_per_atom": 9.7, "centre_eV": -1.48, "lower_mark_eV": -2.9, "upper_mark_eV": -0.5}, "Mn 3d": {"electrons_per_atom": 5.3, "centre_eV": -4.02, "lower_mark_eV": -4.3, "upper_mark_eV": -2.0}, "I 5p": {"electrons_per_atom": 5.5, "centre_eV": -1.74, "lower_mark_eV": -3.5, "upper_mark_eV": -0.4}}, "states_at_the_fermi_level_per_eV_per_atom": 0.54, "mean_states_per_eV_per_atom_in_ranges_from_the_fermi_level": {"−1.5 to 0 eV": 1.45, "−0.3 to 0 eV": 0.63, "0 to 0.3 eV": 0.33, "0 to 1.5 eV": 0.066}, "shares_at_the_fermi_level_percent": {"I 5p": 74, "Cu 3d": 18, "Mn 3d": 7, "the rest": 2}, "states_at_the_fermi_level_per_eV_per_atom_of_its_element": {"Cu 3d": 0.94, "Mn 3d": 0.36, "I 5p": 0.66}}, "structure": {"cell": {"a": 7.529, "c": 21.032}, "sites": [["Na", "3a", 0, 0, 0], ["Na", "3a", 0, 0, 0.482], ["Cu", "3a", 0, 0, 0.2142], ["Mn", "3a", 0, 0, 0.7974], ["I", "9b", 0.0168, 0.3731, 0.5561], ["I", "9b", 0.0423, 0.7, 0.3921]], "relaxed_in": "r²SCAN+U+rVV10 (U = 1.7 eV on Mn)", "starting_structure": "a calculated one from the Alexandria database"}, "ground_state": {"method": "r²SCAN+U+rVV10", "program": "our DFT code", "energy_above_hull_meV_per_atom": 102, "magnetic_order": "ferromagnetic"}, "notes_on_the_results": {"notes": ["Within 1.5 eV of the Fermi level the density of states, per eV and atom and averaged over about 0.1 eV, is highest (2.04) at −0.50 eV. It stays above half of that from −1.73 to −0.28 eV, which reaches beyond those 1.5 eV. Within 1.5 eV of the Fermi level it is lowest (0.000) at the upper end of that range.", "The remaining notes are on the crystal's structure and ground state.", "The Mn ions lie on a symmetry axis and, by a rough count from the net moment, may have their d level partly filled. Uniform strains that split it led to no clearly lower state, but no run started from a Jahn–Teller distortion that alternates from ion to ion. So r²SCAN+U+rVV10 could have missed a gap that needs such a distortion, or an order of the orbitals or charges.", "The electrons with a U may settle in several states, and this is the lowest that a search found in this cell.", "The crystal comes out as a metal with its U, which suits insulators: a U favours moments, and an order of charges or orbitals that would open a gap can be missed.", "Spin–orbit coupling takes the ground state's density of states at the Fermi level from 0.54 to 0.66 per eV per atom."]}, "run_times": {"this_property": ["Our DFT code, r²SCAN+U+rVV10 single point with density of states (10 atoms, 6×6×6 k-mesh, 11×11×11 k-mesh for the density of states, spin-polarised): 5.2 min on 16 vCPUs (Intel Xeon)."]}}